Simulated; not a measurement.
{"formula": "Ba2Sr13", "space_group": "P-1", "property": "pair of antisites", "of": {"defect": "Ba and Sr on each other's sites", "charge": 0}, "method": {"name": "r²SCAN supercell, relaxed in a fixed cell", "program": "dft", "known_error": "It wasn't checked against measurement; in our tests larger cells changed it by up to 0.52 eV, and may change it by more where the two atoms aren't neighbours or leave their sites."}, "notes": ["Two nearby atoms of unlike elements, from among Ba and Sr, were exchanged in a supercell of 60 atoms that repeats every 14.3 Å, and all atoms were relaxed in the fixed cell.", "An element's sites are numbered in the order in which the structure lists them."], "caution": "The crystal's structure or ground state is in some doubt; see the notes after the results.", "values": {"energy_to_exchange_two_nearby_atoms_eV": -0.04}, "structure": {"cell": {"a": 8.029, "b": 10.789, "c": 10.854, "alpha": 66.57, "beta": 82, "gamma": 82.09}, "sites": [["Ba", "2i", 0.0671, 0.3988, 0.7367], ["Sr", "1a", 0, 0, 0], ["Sr", "2i", 0.1348, 0.8008, 0.4666], ["Sr", "2i", 0.1993, 0.1993, 0.2004], ["Sr", "2i", 0.2705, 0.6005, 0.9327], ["Sr", "2i", 0.3322, 0.9994, 0.6668], ["Sr", "2i", 0.4019, 0.3991, 0.3998], ["Sr", "2i", 0.4638, 0.8015, 0.1325]], "relaxed_in": "r²SCAN", "starting_structure": "a calculated one from the Alexandria database"}, "ground_state": {"method": "r²SCAN", "program": "dft", "energy_above_hull_meV_per_atom": 24, "magnetic_order": "none", "kind_of_order_is_decided_in_this_method": false}, "notes_on_the_results": {"notes": ["The cheapest pair is Ba–Sr6 (4.83 Å), whose exchange takes −0.04 eV. Since that is below zero, the crystal is lower with some atoms exchanged than in this order.", "The mean distance to the atoms that were nearest to each site goes from 4.21 to 4.17 Å with Sr on Ba's site (8 Sr) and from 4.20 to 4.22 Å with Ba on Sr6's site (2 Ba and 6 Sr).", "A learned potential (PET-OMat) gave DFT its first guesses, and found no other low minimum by pushing the atoms around this pair, leaving aside any in which it goes back. Also relaxed: Ba–Sr7 (4.82 Å), 0.01 eV higher; Ba–Sr6 (4.22 Å), 0.02 eV higher; Ba–Sr4 (4.19 Å), 0.02 eV higher; Ba–Sr1 (4.17 Å), 0.02 eV higher; Ba–Sr5 (4.83 Å), 0.03 eV higher; Ba–Sr2 (4.22 Å), 0.03 eV higher; Ba–Sr3 (4.82 Å), 0.03 eV higher; Ba–Sr3 (4.83 Å), 0.03 eV higher; Ba–Sr7 (4.21 Å), 0.04 eV higher.", "The remaining notes are on the crystal's structure and ground state.", "A rougher run with a net moment of 2 μB held in the primitive cell lay 24 meV per atom lower, so a state with moments probably lies lower."]}, "run_times": {"this_property": ["The learned potential PET-OMat, relaxations of a supercell with an antisite pair (60 atoms, 10 defect positions): 24 s on 16 vCPUs (Intel Xeon).", "r²SCAN relaxation in a fixed cell, 11 runs (60 atoms, 8 k-points): from 47 s (2 steps) to 87 s (3 steps) on 16 vCPUs, summing to 12 min.", "r²SCAN single point, 12 runs: from 11 s (15 atoms, 32 k-points) to 5.6 min (60 atoms, 48 k-points) on 16 vCPUs (AMD EPYC), summing to 41 min.", "Together these used 14 vCPU-hours.", "Its runs, timed or not, include those on the perfect crystal."]}}